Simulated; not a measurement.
{"formula": "Na3TlO2", "space_group": "Pnma", "property": "electronic permittivity and Born charges", "method": {"name": "HSE06 perturbation theory, with the ions held, on the structure from r²SCAN", "program": "dft", "known_error": "In our tests of HSE06 on 19 crystals without moments, the electronic permittivity was typically 2% from the measured one, and at worst 35% too low."}, "notes": ["The indices and the reflectance, at normal incidence, hold well below the gap and above the vibrations, and the polarisability is by Clausius and Mossotti's relation. A single permittivity is a mean over directions, and the single index and the reflectance follow from the mean electronic permittivity. The principal indices are listed lowest first, and the birefringence is their spread.", "Tensors have x along a and y in the plane of a and b, and a Born tensor is that of the atom at its site's listed position, with a row for each direction of the field. An element's sites are numbered in the structure's order.", "The structure's stability wasn't tested in HSE06.", "The values leave out spin–orbit coupling.", "The remaining notes are on the crystal's structure and ground state.", "The gap in r²SCAN is typically 20 to 30% too narrow, by our tests."], "structure": {"cell": {"a": 11.419, "b": 6.68, "c": 5.347}, "sites": [["Na", "4c", 0.0769, 0.25, 0.2528], ["Na", "8d", 0.1662, -0.0019, 0.7522], ["Tl", "4c", 0.4093, 0.25, 0.7401], ["O", "4a", 0, 0, 0], ["O", "4c", 0.2427, 0.25, 0.4916]], "relaxed_in": "r²SCAN", "starting_structure": "a measured one from the Crystallography Open Database"}, "values": {"electronic_permittivity": 4.26, "refractive_index": 2.07, "principal_refractive_indices": [2.046, 2.048, 2.101], "birefringence": 0.055, "reflectance_below_the_gap": 0.121, "electronic_polarisability_Å3_per_formula_unit": 12.7, "electronic_permittivity_tensor": [[4.19, 0, 0], [0, 4.41, 0], [0, 0, 4.19]], "born_charges_e": [{"site": "Na1", "mean": 1.08, "tensor": [[1.02, 0, -0.03], [0, 1.18, 0], [-0.17, 0, 1.04]]}, {"site": "Na2", "mean": 1.04, "tensor": [[1.09, 0.24, 0.05], [0.13, 1.0, 0.04], [-0.11, 0.08, 1.02]]}, {"site": "Tl", "mean": 1.49, "tensor": [[1.57, 0, 0.07], [0, 1.67, 0], [0.06, 0, 1.22]]}, {"site": "O1", "mean": -2.39, "tensor": [[-1.87, 0.9, -0.83], [1.22, -3.11, 1.49], [-0.39, 0.67, -2.18]]}, {"site": "O2", "mean": -2.26, "tensor": [[-2.9, 0, -0.88], [0, -1.76, 0], [-0.45, 0, -2.12]]}]}, "ground_state": {"method": "r²SCAN", "program": "dft", "energy_above_hull_meV_per_atom": 0, "magnetic_order": "none"}, "run_times": {"this_property": ["HSE06 single point (24 atoms, 12 k-points): 26 s on 16 vCPUs (Intel Xeon).", "HSE06 DFPT permittivity and Born charges with their ground state (24 atoms, 12 k-points, further k-points of its own for the field's response): 2.8 min on 16 vCPUs (Intel Xeon).", "Together these used 51 vCPU-minutes."]}}